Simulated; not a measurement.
{"formula": "BaMg6Cd2", "space_group": "P4/mmm", "property": "optical response and colour of a metal", "method": {"name": "r²SCAN", "program": "dft", "known_error": "In our tests on 21 metals, its reflectance near 633 nm missed the measured one by 4 percentage points in the median, but by 19 to 28 in copper, TiN and AuAl₂, and in an earlier test by 38 in VN."}, "notes": ["The spectrum is that of independent particles, without local fields or spin–orbit coupling. The free electrons' damping isn't calculated, but taken as 0.1 eV. The transitions between bands are smeared by 0.1 eV, and their lifetimes, which would smooth peaks and dips, are left out.", "A reflectance is a flat surface's at normal incidence, and the colour is that of its mirror reflection in daylight. They and ε are means over polarisations. The film is free-standing and has that mean ε, and the sunlight is AM1.5G. The sphere is far smaller than the wavelength, and a value for a range is a mean over photon energy. The dip is the lowest clear local minimum from 390 to 750 nm, and its place is only rough.", "The lowest plasmon is taken as the first energy at which ε₁ rises through zero with an ε₂ under 2, or under 5 if that zero is sharp. The strongest peak of energy loss can lie far higher. Over 8 eV ε₁ often grazes zero, so the plasmon can be many eV wide, and another zero could have counted. Its energy hasn't been tested against measurement."], "structure": {"cell": {"a": 4.845, "c": 10.066}, "sites": [["Ba", "1a", 0, 0, 0], ["Mg", "1b", 0, 0, 0.5], ["Mg", "1d", 0.5, 0.5, 0.5], ["Mg", "4i", 0, 0.5, 0.3055], ["Cd", "2h", 0.5, 0.5, 0.1434]], "relaxed_in": "r²SCAN", "starting_structure": "a calculated one from the Alexandria database"}, "values": {"unscreened_plasma_energy_of_free_electrons_eV": 5.38, "least_unscreened_plasma_energy_over_polarisations_eV": 4.36, "polarisation_of_plasmon_and_onset": "across c", "lowest_plasmon_eV": 8.97, "interband_onset_eV": null, "reflectance_percent": {"450 nm": 78, "550 nm": 72, "633 nm": 74, "650 nm": 75}, "permittivity_at_633_nm": {"ε1": -16, "ε2": 14}, "dip_in_reflectance": {"wavelength_nm": 580, "reflectance_percent": 71}, "interband_ε2": {"0.5 eV": 79, "0.75 eV": 45, "1 eV": 45, "1.25 eV": 47, "1.5 eV": 25, "2 eV": 14, "3 eV": 5.0, "5 eV": 1.5}, "plasmonic_quality_−ε1/ε2_at_633_nm": 1.1, "colour_CIELAB": {"L*": 88, "a*": 1, "b*": -4, "C*": 4}, "sunlight_absorbed_by_an_opaque_piece_percent": 23, "daylight_through_a_10_nm_film_percent": 24, "width_of_hyperbolic_range_eV": 0.0, "absorption_of_a_small_sphere_in_water_um2_per_um3": {"400 to 700 nm": 13, "700 to 1350 nm": 2.9}, "mean_interband_ε2_from_800_to_2500_nm": 46}, "ground_state": {"method": "r²SCAN", "program": "dft", "energy_above_hull_meV_per_atom": 28, "magnetic_order": "none"}, "notes_on_the_results": {"notes": ["The free electrons' plasma energy is 5.38 eV (5.8 across c and 4.4 along c). The plasmon is given for light polarised across c, where the crystal conducts best. With the transitions between bands, the lowest plasmon lies at 8.97 eV, where that polarisation's ε₁ rises through zero and ε₂, with the free electrons' part, is 0.36.", "For light polarised across c, the ε₂ of the transitions between bands is already over 1 at 0.3 eV, the lowest energy that is looked at, so no onset is given. A clear window, in which it stays under 1 just above the plasmon, is looked for only where the plasmon lies under 5 eV.", "At 633 nm, depending on the polarisation, it reflects 75% across c and 70% along c, a contrast of 5 points.", "Between 0.5 and 5 eV, a small sphere of it in water absorbs with its most prominent peak at 4.81 eV, where its cross-section for each volume is 379 μm² per μm³ and ε is −3.6 + 0.78i for the polarisation that absorbs most. The sphere's plasmon needs ε₁ near −3.5 and a small ε₂."]}, "run_times": {"this_property": ["r²SCAN single point with independent-particle optics (9 atoms, 294 k-points, 147-point k-mesh for the optics, 129 bands, k·p interpolation between the k-points): 62 s on 4 vCPUs (Intel Xeon)."]}}